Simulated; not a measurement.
{"formula": "CuCr(NH3)4O4", "space_group": "C2/c", "property": "effective masses", "method": {"name": "r²SCAN+rVV10 without spin–orbit coupling or phonons, as the bare bands' conductivity masses, averaged over each edge's carriers at 300 K", "program": "The DFT code and BoltzTraP2 26.3.1"}, "notes": ["A carrier's mass is the harmonic mean over directions.", "The distance to the next band is the least at one k-point, among the states within 0.1 eV of the edge.", "The moments are held in their order, which a real crystal may have lost at 300 K. Another order, even of nearly the same energy, can halve or double a heavy mass.", "Values are capped at 50 mₑ. A heavier mass is only rough, and the interpolation's noise can make it far too light.", "The remaining notes are on the crystal's structure and ground state.", "r²SCAN binds monovalent Cu in oxides too weakly against divalent Cu and the metal, by about 0.1 eV for each Cu atom in our test against measurement. So it makes Cu₂O unstable against CuO and Cu, though the real one is stable.", "Without a U, the gap in r²SCAN+rVV10 of a compound with moments on an open d shell can be several times too narrow.", "r²SCAN+rVV10 can choose the wrong magnetic order, or give one to a crystal that really has none."], "caution": "Some of these results are doubtful; see the notes after them.", "values": {"electron_mass_mₑ": 19, "electron_masses_by_direction_mₑ": {"along a": 15, "along b": 18, "normal to the ab plane": 27}, "electron_density_of_states_mass_mₑ": 18, "effective_density_of_conduction_states_at_300_K_per_cm3": 1.9e+21, "distance_to_the_next_conduction_band_of_its_spin_eV": 0.0, "hole_mass_mₑ": 47, "hole_masses_by_direction_mₑ": {"along b": 32, "at 2° from a": 36, "at 2° from the normal to the ab plane": "over 50"}, "hole_density_of_states_mass_mₑ": 19, "effective_density_of_valence_states_at_300_K_per_cm3": 2.1e+21, "distance_to_the_next_valence_band_of_its_spin_eV": 0.0}, "structure": {"cell": {"a": 10.206, "b": 10.205, "c": 7.365, "beta": 109.56}, "sites": [["Cu", "4e", 0, 0.1907, 0.25], ["Cr", "4e", 0, 0.7011, 0.25], ["O", "8f", 0.0489, 0.2061, 0.6017], ["O", "8f", 0.1305, 0.3919, 0.8776], ["N", "8f", 0.1435, 0.3292, 0.2711], ["N", "8f", 0.1436, 0.0505, 0.2727], ["H", "8f", 0.1004, 0.0326, 0.6979], ["H", "8f", 0.1245, 0.4162, 0.3266], ["H", "8f", 0.1404, 0.3496, 0.133], ["H", "8f", 0.1937, 0.0189, 0.4097], ["H", "8f", 0.2198, 0.0814, 0.2204], ["H", "8f", 0.2442, 0.3031, 0.3437]], "relaxed_in": "r²SCAN+rVV10", "starting_structure": "a calculated one from the Open Quantum Materials Database"}, "ground_state": {"method": "r²SCAN+rVV10", "program": "dft", "energy_above_hull_meV_per_atom": 70, "magnetic_order": "antiferromagnetic"}, "notes_on_the_results": {"notes": ["Holes: 32.0 mₑ along b, 36.1 at 2° from a and 200 at 2° from the normal to the ab plane, with a harmonic mean of 47.0. Their density-of-states mass, with all bands and valleys, is 19.4 mₑ. At the edge's own wavevector, the next band of its spin lies 0.04 eV lower. Among the states within 0.1 eV of the edge, that vertical distance falls to zero.", "The gap of these bands, 1.79 eV, is well under HSE06's, 3.37, but HSE06 can overstate the gaps of such compounds, so either may be the nearer.", "The magnetic cell is twice as large as the crystal's primitive cell. That folds the bands, so the next band can be the same one, brought from another wavevector."], "on_the_method": {"known_error": "We have no test on magnets or on bands as narrow as its electrons' and holes', whose masses depend strongly on the functional, and whose real carriers often hop as small polarons."}}, "run_times": {"this_property": ["r²SCAN+rVV10 single point with band energies, 6 runs (88 atoms, 60 k-points, spin-polarised): from 45 s (bands at 5 k-points) to 9.0 min (bands at 320 k-points) on 16 vCPUs (Intel Xeon), summing to 21 min.", "BoltzTraP2, band interpolation and Boltzmann transport (88 atoms, 24 bands, 133 irreducible k-points): 5 s on 4 vCPUs (Intel Xeon).", "Together these used 5.5 vCPU-hours."]}}